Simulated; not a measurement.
{"material": "amorphous SiO₂/largely crystalline HfO₂ with an oxide layer of 75% Ca and 25% In", "family": "dipole layers between amorphous silica and largely crystalline hafnia", "design": {"dopant": "In", "codopant": "Ca", "share": 75}, "added_cations_1e14_per_cm2": {"Ca": 5.44, "In": 1.81}, "method": "Learned potentials made this structure. NEP89 quenched the two films, and PET-MAD relaxed them, and then, with every mass set to 25 u, melted the middle of the stack at 5000 K, held it at 3200 K for 4.5 ps, cooled it to 1400 K in 9 ps and then to 100 K, and relaxed it. r²SCAN at 500 eV (PAW, Γ point, dipole correction) then relaxed it for up to 12 steps, towards 0.12 eV/Å. Atoms tagged 0 stayed where the potentials put them, and those tagged 2 moved as one body. The undoped stacks' and crystalline oxides' values were calculated beforehand in the DFT code, with the same PAW files. A threshold shift is the vacuum step of a blank, which is the same stack with a layer of HfO₂, less this stack's.", "check_against_measurements": "This method missed its check: for six elements, differences between mean shifts were 0.32 V off, where 0.25 was allowed and predicting no change gives 0.44. That supports a large change's direction, and not its size. The other quantities are unchecked. No measured shift was compared for Ca. No measured shift was compared for In.", "limits": "There is no silicon channel, gate metal or fixed charge, and the layer was put at the interface by hand. The potentials have no explicit long-range electrostatics. PET-MAD's energies favour large dipoles more than r²SCAN's do, so it probably exaggerates differences between layers. The slab's free faces can set its gap. The melt's height is fixed by an assumed volume for each oxide, which the added thickness mostly repeats.", "note": "This is one small glass. Its step scatters from glass to glass by 0.6 to 1.2 V, depending on the layer, so only the mean of many is a prediction. A state's shares are as the DFT code divides it among the atoms, and another division would give other shares.", "zero_of_the_shifts": "The blank only adds HfO₂ to HfO₂, which should shift nothing, yet its vacuum step lies 0.26 ± 0.05 V from that of the stack with no layer, for an unknown cause. So the zero of these shifts is unsure by about that much, and those from the blank were mostly more negative than the measured ones.", "threshold_shift_of_all_cells_V": {"mean": -0.703, "standard_error": 0.071, "cells": 127, "mean_from_the_stack_with_no_layer": -0.442}, "r2SCAN": {"vacuum_step_hafnia_less_silica_eV": -1.027, "slab_gap_eV": 3.696, "highest_filled_state_shares": {"Si": 0.04, "O": 0.94, "Hf": 0.0, "In": 0.0, "Ca": 0.01}, "lowest_empty_state_shares": {"Si": 0.04, "O": 0.53, "Hf": 0.1, "In": 0.31, "Ca": 0.03}, "threshold_shift_V": -0.805, "largest_force_left_eV_per_angstrom": 0.11, "dopants": {"Ca": {"effective_coordination_number": 4.77, "oxygen_bond_angstrom": 2.359, "share_of_its_oxygens_on_Si": 0.44, "share_of_its_oxygens_on_Hf": 0.78}, "In": {"effective_coordination_number": 4.93, "oxygen_bond_angstrom": 2.183, "share_of_its_oxygens_on_Si": 0.4, "share_of_its_oxygens_on_Hf": 0.7}}, "Si_O_Si_bridges": 40, "oxygens_on_one_Si": 16, "O_O_bonds": 0}, "structure_from_the_learned_potentials": {"cell_angstrom": [10.5, 10.5, 29.0], "elements": "Si O O O O Si O Si O O O O O O O O Si O O O O Si Si O Si Si Si Si O O O O O O O O O Si O O O Si Si O O O Si O Si Si Si Si O O Si O O O O O O O Si Si O O Si Si O Si O O Hf O O O Hf O O Hf O Hf Hf Hf O O O Hf Hf Hf O O O O O O O O O O O Hf O Hf Hf O O O Hf Hf O Hf O Hf O O O O O Hf Hf O O O O O Hf O O O O Hf Hf O Hf O O O O O O O Hf Hf O O In Ca Ca In Ca O O O Ca O Ca O Ca O O", "tags": "11111001100110100000000001110111011111111100100110011011011010110000000121211111112121121212121212212222112111111121222221222111221221112222122211111111111111111", "positions_angstrom": [[1.293, 9.421, 11.361], [4.195, 6.013, 10.805], [8.192, 0.021, 13.263], [1.395, 7.953, 10.739], [4.244, 0.04, 10.686], [8.188, 0.898, 7.001], [1.486, 5.811, 5.352], [4.747, 0.369, 12.257], [10.12, 6.244, 11.65], [5.612, 6.841, 7.348], [10.018, 4.666, 8.611], [8.472, 3.726, 10.521], [8.932, 5.705, 14.038], [2.063, 1.444, 7.972], [8.58, 9.147, 10.651], [3.98, 1.221, 6.023], [5.26, 0.381, 6.594], [0.76, 6.857, 7.667], [5.217, 0.581, 8.194], [10.128, 4.132, 6.105], [8.543, 2.496, 7.327], [6.962, 6.324, 8.147], [1.515, 7.2, 6.261], [6.756, 0.891, 6.189], [4.861, 9.972, 9.303], [1.192, 6.435, 11.319], [9.596, 2.482, 10.772], [7.628, 1.47, 12.623], [9.312, 0.175, 6.026], [3.166, 3.886, 12.295], [7.572, 5.852, 11.901], [4.63, 5.575, 13.341], [3.102, 7.544, 6.475], [10.444, 9.861, 12.11], [5.171, 9.494, 13.003], [2.36, 9.395, 12.586], [6.225, 9.324, 9.869], [9.603, 4.503, 19.942], [1.618, 10.473, 10.195], [10.371, 1.755, 9.491], [6.666, 5.449, 9.47], [1.907, 9.796, 14.141], [1.259, 4.335, 6.065], [4.125, 8.691, 8.609], [1.492, 5.549, 10.001], [7.865, 5.227, 7.281], [2.407, 1.551, 6.341], [8.651, 8.041, 12.981], [8.889, 6.484, 12.629], [0.943, 5.465, 8.488], [9.067, 4.085, 7.36], [7.708, 9.16, 9.301], [0.709, 8.736, 14.562], [0.387, 9.993, 7.891], [8.892, 9.445, 12.208], [8.77, 4.591, 16.255], [1.448, 0.438, 5.646], [8.497, 1.378, 11.252], [5.873, 4.042, 11.529], [7.754, 7.709, 8.58], [0.121, 2.826, 11.974], [8.077, 10.421, 8.346], [7.194, 4.701, 10.786], [4.419, 4.83, 11.809], [0.643, 8.482, 5.708], [5.111, 9.277, 6.269], [0.287, 9.986, 6.268], [4.492, 8.036, 7.153], [2.027, 2.975, 5.608], [0.948, 0.635, 8.892], [1.867, 4.512, 7.568], [5.782, 4.042, 16.016], [8.435, 9.72, 22.11], [3.581, 6.253, 19.923], [4.554, 9.713, 23.596], [5.853, 5.495, 18.501], [4.681, 1.084, 19.46], [1.165, 0.737, 14.292], [0.736, 1.626, 18.443], [4.502, 2.556, 16.495], [8.732, 5.86, 20.043], [7.534, 9.389, 18.184], [0.6, 0.958, 23.207], [8.577, 6.776, 16.257], [7.32, 0.971, 21.827], [0.085, 6.896, 16.597], [8.189, 9.081, 16.072], [5.852, 0.966, 23.22], [5.1, 5.91, 16.744], [3.192, 6.204, 22.116], [6.622, 6.556, 15.593], [1.745, 9.706, 23.634], [8.443, 0.681, 17.928], [4.554, 6.207, 23.597], [5.658, 2.62, 18.607], [1.747, 6.203, 23.634], [5.812, 1.182, 16.037], [7.0, 6.219, 23.648], [1.75, 2.704, 23.633], [3.589, 4.28, 17.656], [4.604, 4.463, 21.632], [0.602, 7.956, 23.211], [4.6, 0.961, 21.635], [0.602, 4.456, 23.21], [4.502, 4.416, 19.441], [0.494, 9.846, 19.673], [4.557, 2.715, 23.589], [7.942, 2.821, 13.492], [9.706, 0.89, 19.499], [4.187, 8.102, 19.216], [5.01, 7.866, 17.423], [1.723, 7.918, 16.225], [0.358, 4.733, 19.025], [1.861, 10.396, 18.382], [9.847, 0.97, 21.623], [3.485, 1.12, 17.798], [9.852, 7.964, 21.627], [4.605, 7.955, 21.638], [9.805, 9.719, 23.581], [5.851, 4.466, 23.222], [8.438, 6.219, 22.116], [8.469, 9.672, 19.954], [7.322, 7.967, 21.83], [7.0, 2.717, 23.642], [6.997, 9.717, 23.639], [3.236, 3.217, 15.09], [2.763, 4.996, 14.176], [0.764, 9.738, 16.877], [2.074, 0.956, 21.819], [9.806, 6.214, 23.589], [8.911, 2.969, 19.891], [8.436, 2.72, 22.111], [3.19, 9.707, 22.117], [5.745, 9.81, 19.034], [9.518, 3.656, 14.638], [3.576, 1.144, 13.008], [9.849, 4.468, 21.626], [2.078, 7.954, 21.826], [7.322, 4.473, 21.831], [2.074, 4.455, 21.821], [3.327, 9.879, 19.931], [9.808, 2.716, 23.583], [5.853, 7.963, 23.225], [3.19, 2.707, 22.112], [3.08, 6.318, 15.698], [3.468, 2.678, 20.063], [9.769, 10.425, 15.558], [5.442, 9.583, 15.27], [7.569, 2.65, 17.116], [1.9, 2.305, 13.054], [6.612, 4.789, 14.035], [2.021, 6.319, 12.7], [9.473, 1.984, 15.663], [6.079, 1.331, 12.267], [4.046, 7.715, 12.176], [8.242, 7.505, 18.063], [1.377, 3.585, 17.515], [0.944, 4.03, 14.375], [10.2, 7.609, 19.357], [3.081, 9.314, 15.163], [2.447, 8.28, 18.13]]}, "structure_after_r2SCAN": {"cell_angstrom": [10.5, 10.5, 29.0], "elements": "Si O O O O Si O Si O O O O O O O O Si O O O O Si Si O Si Si Si Si O O O O O O O O O Si O O O Si Si O O O Si O Si Si Si Si O O Si O O O O O O O Si Si O O Si Si O Si O O Hf O O O Hf O O Hf O Hf Hf Hf O O O Hf Hf Hf O O O O O O O O O O O Hf O Hf Hf O O O Hf Hf O Hf O Hf O O O O O Hf Hf O O O O O Hf O O O O Hf Hf O Hf O O O O O O O Hf Hf O O In Ca Ca In Ca O O O Ca O Ca O Ca O O", "tags": "11111001100110100000000001110111011111111100100110011011011010110000000121211111112121121212121212212222112111111121222221222111221221112222122211111111111111111", "positions_angstrom": [[1.309, 9.31, 11.292], [4.21, 5.8, 10.676], [8.213, -0.11, 13.194], [1.36, 7.843, 10.656], [4.222, 0.027, 10.669], [8.188, 0.898, 7.001], [1.486, 5.811, 5.352], [4.777, 0.185, 12.237], [10.126, 6.12, 11.558], [5.612, 6.841, 7.348], [10.018, 4.666, 8.611], [8.532, 3.656, 10.497], [9.048, 5.562, 13.948], [2.063, 1.444, 7.972], [8.618, 9.081, 10.606], [3.98, 1.221, 6.023], [5.26, 0.381, 6.594], [0.76, 6.857, 7.667], [5.217, 0.581, 8.194], [10.128, 4.132, 6.105], [8.543, 2.496, 7.327], [6.962, 6.324, 8.147], [1.515, 7.2, 6.261], [6.756, 0.891, 6.189], [4.861, 9.972, 9.303], [1.198, 6.334, 11.272], [9.599, 2.388, 10.795], [7.629, 1.318, 12.562], [9.312, 0.175, 6.026], [3.211, 3.635, 12.156], [7.58, 5.716, 11.88], [4.673, 5.355, 13.188], [3.102, 7.544, 6.475], [10.481, 9.731, 12.086], [5.245, 9.266, 12.849], [2.43, 9.22, 12.459], [6.232, 9.335, 9.867], [9.738, 4.187, 19.688], [1.613, 10.407, 10.164], [10.394, 1.745, 9.494], [6.71, 5.426, 9.458], [1.994, 9.504, 14.045], [1.259, 4.335, 6.065], [4.125, 8.691, 8.609], [1.539, 5.453, 9.972], [7.865, 5.227, 7.281], [2.407, 1.551, 6.341], [8.659, 7.908, 12.906], [8.917, 6.358, 12.561], [0.943, 5.465, 8.488], [9.067, 4.085, 7.36], [7.709, 9.158, 9.291], [0.842, 8.375, 14.387], [0.387, 9.993, 7.891], [8.93, 9.317, 12.164], [8.817, 4.353, 16.099], [1.448, 0.438, 5.646], [8.466, 1.281, 11.169], [5.923, 3.86, 11.396], [7.754, 7.709, 8.58], [0.089, 2.641, 12.058], [8.077, 10.421, 8.346], [7.228, 4.597, 10.725], [4.443, 4.606, 11.665], [0.643, 8.482, 5.708], [5.111, 9.277, 6.269], [0.287, 9.986, 6.268], [4.492, 8.036, 7.153], [2.027, 2.975, 5.608], [0.948, 0.635, 8.892], [1.867, 4.512, 7.568], [5.888, 3.719, 15.797], [8.564, 9.408, 21.856], [3.73, 5.928, 19.678], [4.683, 9.401, 23.342], [6.039, 5.125, 18.276], [4.788, 0.768, 19.221], [1.229, 0.43, 14.259], [0.867, 1.316, 18.206], [4.627, 2.216, 16.247], [8.875, 5.545, 19.787], [7.631, 9.096, 17.967], [0.729, 0.646, 22.953], [8.658, 6.515, 16.085], [7.449, 0.659, 21.573], [0.163, 6.606, 16.515], [8.263, 8.776, 15.876], [5.98, 0.654, 22.966], [5.203, 5.582, 16.572], [3.321, 5.892, 21.862], [6.7, 6.286, 15.415], [1.874, 9.394, 23.38], [8.638, 0.352, 17.615], [4.683, 5.895, 23.344], [5.799, 2.283, 18.385], [1.875, 5.891, 23.38], [5.936, 0.845, 15.819], [7.128, 5.907, 23.394], [1.878, 2.392, 23.38], [3.752, 3.98, 17.442], [4.733, 4.151, 21.378], [0.731, 7.644, 22.957], [4.729, 0.649, 21.381], [0.73, 4.144, 22.956], [4.67, 4.081, 19.219], [0.61, 9.547, 19.449], [4.686, 2.403, 23.335], [7.959, 2.667, 13.409], [9.838, 0.584, 19.253], [4.288, 7.79, 19.011], [5.142, 7.532, 17.258], [1.8, 7.584, 16.052], [0.498, 4.389, 18.774], [1.979, 10.089, 18.158], [9.976, 0.658, 21.369], [3.594, 0.826, 17.554], [9.98, 7.653, 21.373], [4.733, 7.644, 21.384], [9.933, 9.408, 23.327], [5.98, 4.154, 22.968], [8.566, 5.907, 21.862], [8.562, 9.417, 19.711], [7.451, 7.656, 21.576], [7.129, 2.405, 23.388], [7.126, 9.405, 23.385], [3.289, 2.948, 14.919], [2.825, 4.766, 14.029], [0.847, 9.41, 16.689], [2.202, 0.644, 21.565], [9.934, 5.902, 23.335], [9.028, 2.664, 19.621], [8.564, 2.408, 21.857], [3.319, 9.395, 21.863], [5.849, 9.514, 18.811], [9.59, 3.459, 14.483], [3.636, 0.884, 13.1], [9.978, 4.156, 21.372], [2.207, 7.642, 21.572], [7.451, 4.161, 21.578], [2.203, 4.143, 21.567], [3.439, 9.587, 19.699], [9.937, 2.404, 23.329], [5.982, 7.651, 22.971], [3.319, 2.396, 21.858], [3.175, 6.022, 15.561], [3.588, 2.367, 19.812], [9.816, 10.228, 15.513], [5.583, 9.225, 15.103], [7.695, 2.43, 16.95], [1.968, 2.069, 13.104], [6.664, 4.572, 13.878], [2.061, 6.15, 12.616], [9.598, 1.792, 15.477], [6.076, 1.182, 12.251], [4.097, 7.494, 12.056], [8.315, 7.232, 17.894], [1.559, 3.257, 17.268], [1.023, 3.848, 14.324], [10.34, 7.288, 19.084], [3.193, 9.003, 15.026], [2.552, 7.969, 17.935]]}, "run_times": ["melt and quench of 2 cells with the learned potential PET-MAD, 64 runs (161 atoms): 2,178 to 7,550 s each on 4 vCPUs (AMD EPYC, Intel Xeon).", "r²SCAN relaxation, 127 runs (161 atoms): 115 to 838 s each on 16 vCPUs (AMD EPYC, Intel Xeon).", "HSE06 single point, 4 runs (161 atoms): 594 to 730 s each on 16 vCPUs (AMD EPYC)."]}